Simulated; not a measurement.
{"formula": "Ga3BN4", "space_group": "Cm", "property": "Seebeck coefficient against doping and temperature", "of": {"carriers": "electrons"}, "method": {"name": "Boltzmann equation at a constant relaxation time, on r²SCAN's bands with spin–orbit coupling", "program": "The DFT code and BoltzTraP2 26.3.1"}, "notes": ["BoltzTraP2 interpolated the bands from 252 k-points that symmetry leaves distinct, and misses further points near the edges by about 2 meV.", "Each mass is that of one parabolic band with as many electrons and the same conductivity or Seebeck coefficient.", "The values without an axis are for grains of all orientations side by side. In so low a symmetry the axes are the conductivity's principal ones, which are found anew at each doping and temperature.", "While one sign of carrier conducts, the coefficient depends on how the relaxation time changes with energy, and not on its length. The second set of values has scattering in proportion to the density of states, which in doped crystals missed measurements by more, nearly always falling short, and sometimes had the wrong sign.", "The highest power factor is sought among the dopings of 10¹⁷ to 10²¹ per cm³ that give the coefficient the carriers' own sign, and leave the Fermi level within 0.5 eV of the gap.", "Doping only moves the Fermi level in the static crystal's bands, which is crude at 10²¹ per cm³. Phonon drag and polarons are left out, and whether the crystal can be so doped or so heated isn't calculated.", "The remaining notes are on the crystal's structure and ground state.", "The gap in r²SCAN is typically 20 to 30% too narrow, by our tests."], "caution": "Some of these results are doubtful; see the notes after them.", "values": {"net_doping_per_cm3": [1e+18, 1e+19, 1e+20, 1e+21], "seebeck_coefficient_microvolt_per_K": {"300 K": [-328, -147, -41, null], "600 K": [-419, -228, -79, null], "900 K": [-474, -280, -114, null]}, "seebeck_coefficient_with_scattering_by_density_of_states_microvolt_per_K": {"300 K": [-277, -107, -19, null], "600 K": [-365, -177, -41, null], "900 K": [-417, -224, -64, null]}, "seebeck_coefficient_by_axis_microvolt_per_K": {"best conducting": {"300 K": [-328, -147, -42, null], "600 K": [-419, -227, -81, null], "900 K": [-476, -282, -117, null]}, "second": {"300 K": [-328, -148, -41, null], "600 K": [-420, -229, -79, null], "900 K": [-474, -280, -114, null]}, "third": {"300 K": [-327, -147, -39, null], "600 K": [-417, -226, -77, null], "900 K": [-471, -277, -109, null]}}, "conductivity_over_relaxation_time_1e18_per_ohm_m_s": {"300 K": [0.099, 0.97, 8.2, null], "600 K": [0.093, 0.92, 8.0, null], "900 K": [0.088, 0.87, 7.7, null]}, "conductivity_over_relaxation_time_by_axis_1e18_per_ohm_m_s": {"best conducting": {"300 K": [0.1, 1.0, 8.8, null], "600 K": [0.098, 0.96, 8.6, null], "900 K": [0.093, 0.92, 8.3, null]}, "second": {"300 K": [0.1, 1.0, 8.6, null], "600 K": [0.098, 0.96, 8.4, null], "900 K": [0.092, 0.91, 8.1, null]}, "third": {"300 K": [0.09, 0.88, 7.3, null], "600 K": [0.084, 0.83, 7.1, null], "900 K": [0.078, 0.77, 6.7, null]}}, "fermi_level_above_the_conduction_band_bottom_eV": {"300 K": [-0.03, 0.05, 0.26, null], "600 K": [-0.12, 0.01, 0.25, null], "900 K": [-0.23, -0.04, 0.23, null]}, "conductivity_mass_in_electron_masses": {"300 K": [0.28, 0.29, 0.34, null], "600 K": [0.3, 0.31, 0.35, null], "900 K": [0.32, 0.33, 0.37, null]}, "seebeck_mass_in_electron_masses": {"300 K": [0.27, 0.28, 0.29, null], "600 K": [0.28, 0.28, 0.3, null], "900 K": [0.29, 0.29, 0.3, null]}, "highest_power_factor_over_relaxation_time_1e10_W_per_m_K2_s": {"300 K": 2.1, "600 K": 5.8, "900 K": 10}, "doping_at_that_power_factor_per_cm3": {"300 K": 1e+19, "600 K": 4e+19, "900 K": 7e+19}, "seebeck_coefficient_at_that_power_factor_microvolt_per_K": {"300 K": -132, "600 K": -136, "900 K": -139}, "gap_of_these_bands_eV": 2.77}, "structure": {"cell": {"a": 11.122, "b": 3.045, "c": 5.264, "beta": 117}, "sites": [["Ga", "2a", 0, 0, 0], ["Ga", "2a", 0.2404, 0, 0.5795], ["Ga", "2a", 0.4822, 0, 0.4809], ["B", "2a", 0.7351, 0, 0.0501], ["N", "2a", 0.0517, 0, 0.3894], ["N", "2a", 0.2871, 0, 0.256], ["N", "2a", 0.5748, 0, 0.8993], ["N", "2a", 0.8011, 0, 0.8373]], "relaxed_in": "r²SCAN", "starting_structure": "an ordered model of a disordered alloy, made by putting other elements into a structure from the Materials Project or the Crystallography Open Database and relaxing it with the learned potential PET-OMat"}, "ground_state": {"method": "r²SCAN", "program": "dft", "energy_above_hull_meV_per_atom": 271, "magnetic_order": "none"}, "notes_on_the_results": {"notes": ["The bands have a gap of 2.77 eV, against a gap of 2.77 eV without spin–orbit coupling.", "Within 0.3 eV of their bottom, the conduction bands have minima at Γ (one valley).", "A null Seebeck coefficient at one doping is where the Fermi level would lie over 0.5 eV beyond the gap, which wasn't calculated.", "The remaining notes are on the crystal's structure and ground state.", "Another structure of this formula, one from the Materials Project in space group P-43m, lies 45 meV per atom below the crystal."], "on_the_method": {"known_error": "In our only tests with gaps over 1 eV in r²SCAN, on three oxides and TiCoSb, whose gaps reach 2.2 eV, it fell short of all 14 measured coefficients, typically by a third."}}, "run_times": {"this_property": ["r²SCAN+SOC single point with band energies, 3 runs (8 atoms, 135 k-points): from 7 s (bands at 55 k-points) to 14 s (bands at 137 k-points) on 16 vCPUs (AMD EPYC), summing to 31 s.", "BoltzTraP2, band interpolation and Boltzmann transport (8 atoms, 10 bands, 252 irreducible k-points): 9 s on 4 vCPUs (Intel Xeon).", "BoltzTraP2, band interpolation and search for valleys (8 atoms, 10 bands, 252 irreducible k-points): 6 s on 4 vCPUs (Intel Xeon).", "Together these used 9.3 vCPU-minutes."]}}